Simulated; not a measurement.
{"formula": "Y3ScAl8", "space_group": "R3m", "property": "Bader charges", "method": {"name": "r²SCAN, with Bader's analysis of the density", "program": "our DFT code", "known_error": "In our tests on over 100 crystals, our DFT code's and VASP's mean charges of an element differed by 0.01 e in the median, and by about 0.3 e at most, in perchlorates, where our DFT code's match a calculation with all the electrons."}, "notes": ["A Bader charge is not an oxidation state: in a salt it's usually smaller, and in an alloy it also counts how the atoms share the space.", "Our own script averages the atoms' charges, and gives any maximum of the density on a bond between two like atoms of a non-metal or metalloid to those atoms.", "Electrons between the atoms, as in an electride, count as an atom's unless the density has a maximum there."], "values": {"mean_charges_e": {"Y": 1.38, "Sc": 1.35, "Al": -0.69}, "mean_basin_volumes_Å3": {"Y": 16.9, "Sc": 13.5, "Al": 21.4}}, "structure": {"cell": {"a": 5.503, "c": 26.989}, "sites": [["Y", "3a", 0, 0, 0], ["Y", "3a", 0, 0, 0.1257], ["Y", "3a", 0, 0, 0.5018], ["Sc", "3a", 0, 0, 0.6255], ["Al", "3a", 0, 0, 0.3129], ["Al", "3a", 0, 0, 0.8134], ["Al", "9b", 0.1672, 0.8328, 0.3955], ["Al", "9b", 0.1665, 0.8335, 0.8976]], "relaxed_in": "r²SCAN", "starting_structure": "a calculated one from the Alexandria database"}, "ground_state": {"method": "r²SCAN", "program": "our DFT code", "energy_above_hull_meV_per_atom": 7, "magnetic_order": "none"}, "run_times": {"this_property": ["Our DFT code, r²SCAN single point with Bader charges (12 atoms, 400 k-points): 23 s on 4 vCPUs (AMD EPYC)."]}}